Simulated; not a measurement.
{"material": "amorphous SiO₂/largely crystalline HfO₂ with an oxide layer of 75% Sc and 25% Ge", "family": "dipole layers between amorphous silica and largely crystalline hafnia", "design": {"dopant": "Ge", "codopant": "Sc", "share": 75}, "added_cations_1e14_per_cm2": {"Ge": 1.81, "Sc": 5.44}, "method": "Learned potentials made this structure. NEP89 quenched the two films, and PET-MAD relaxed them, and then, with every mass set to 25 u, melted the middle of the stack at 5000 K, held it at 3200 K for 4.5 ps, cooled it to 1400 K in 9 ps and then to 100 K, and relaxed it. r²SCAN at 500 eV (PAW, Γ point, dipole correction) then relaxed it for up to 12 steps, towards 0.12 eV/Å. Atoms tagged 0 stayed where the potentials put them, and those tagged 2 moved as one body. The undoped stacks' and crystalline oxides' values were calculated beforehand in the DFT code, with the same PAW files. A threshold shift is the vacuum step of a blank, which is the same stack with a layer of HfO₂, less this stack's.", "check_against_measurements": "This method missed its check: for six elements, differences between mean shifts were 0.32 V off, where 0.25 was allowed and predicting no change gives 0.44. That supports a large change's direction, and not its size. The other quantities are unchecked. No measured shift was compared for Ge. Measured with Sc alone, in other stacks: −0.05 V for a whole film of its oxide, with fixed charge taken out (Adachi et al., ECS Transactions 11(4), 157, 2007).", "limits": "There is no silicon channel, gate metal or fixed charge, and the layer was put at the interface by hand. The potentials have no explicit long-range electrostatics. PET-MAD's energies favour large dipoles more than r²SCAN's do, so it probably exaggerates differences between layers. The slab's free faces can set its gap. The melt's height is fixed by an assumed volume for each oxide, which the added thickness mostly repeats.", "note": "This is one small glass. Its step scatters from glass to glass by 0.6 to 1.2 V, depending on the layer, so only the mean of many is a prediction. A state's shares are as the DFT code divides it among the atoms, and another division would give other shares.", "zero_of_the_shifts": "The blank only adds HfO₂ to HfO₂, which should shift nothing, yet its vacuum step lies 0.26 ± 0.05 V from that of the stack with no layer, for an unknown cause. So the zero of these shifts is unsure by about that much, and those from the blank were mostly more negative than the measured ones. This layer's mean shift is negative from the blank and positive from the stack with no layer, so the calculation doesn't show which way it moves a threshold.", "threshold_shift_of_all_cells_V": {"mean": -0.05, "standard_error": 0.074, "cells": 128, "mean_from_the_stack_with_no_layer": 0.215}, "r2SCAN": {"vacuum_step_hafnia_less_silica_eV": -2.115, "slab_gap_eV": 3.985, "highest_filled_state_shares": {"O": 0.95, "Si": 0.04, "Hf": 0.0, "Ge": 0.0, "Sc": 0.01}, "lowest_empty_state_shares": {"O": 0.38, "Si": 0.0, "Hf": 0.56, "Ge": 0.0, "Sc": 0.06}, "threshold_shift_V": 0.188, "largest_force_left_eV_per_angstrom": 0.311, "dopants": {"Ge": {"effective_coordination_number": 3.98, "oxygen_bond_angstrom": 1.738, "share_of_its_oxygens_on_Si": 0.43, "share_of_its_oxygens_on_Hf": 0.29}, "Sc": {"effective_coordination_number": 5.39, "oxygen_bond_angstrom": 2.122, "share_of_its_oxygens_on_Si": 0.48, "share_of_its_oxygens_on_Hf": 0.56}}, "Si_O_Si_bridges": 40, "oxygens_on_one_Si": 16, "O_O_bonds": 0}, "structure_from_the_learned_potentials": {"cell_angstrom": [10.5, 10.5, 29.0], "elements": "O O O O Si O O Si Si Si O O Si O O O O Si Si O O O O O Si Si O Si O O O O O Si Si Si O Si Si Si Si O O O O O O Si O O O O O O O O O O Si Si Si O O Si O O Si O O O Si O O O O O Hf O O Hf O O O O Hf O O O O O O O Hf O Hf O Hf O O Hf O O Hf Hf Hf Hf O Hf Hf O O Hf O O Hf O O O O O O Hf Hf O Hf O O O O O Hf Hf Hf O O Hf O Hf O O Hf O O O Ge O Sc Sc O O Sc Ge O O O O O Sc O Sc O O Sc O O", "tags": "101101000001100010010001011001010111111110001101100101011110111010010001211112222122122111112211122211121112211212122121211121121212222212211222111111111111111111111", "positions_angstrom": [[3.506, 6.506, 12.325], [8.428, 9.501, 7.501], [0.998, 2.689, 14.148], [1.344, 5.97, 13.955], [6.46, 1.243, 6.024], [6.718, 9.618, 11.935], [7.334, 5.438, 5.741], [0.918, 10.482, 6.538], [5.293, 10.36, 8.269], [8.407, 6.592, 6.2], [3.147, 2.494, 6.107], [3.734, 5.442, 14.783], [6.973, 8.209, 11.265], [2.041, 4.934, 6.077], [6.105, 4.55, 7.991], [6.341, 0.931, 7.617], [5.303, 0.124, 9.845], [0.314, 2.493, 8.351], [7.405, 8.448, 8.196], [1.585, 0.171, 10.164], [0.814, 1.424, 7.261], [8.409, 8.034, 5.369], [5.873, 8.886, 7.808], [3.131, 7.139, 9.75], [0.693, 5.272, 6.945], [7.561, 7.334, 13.933], [5.446, 1.438, 12.152], [3.574, 0.929, 6.152], [9.287, 2.164, 8.744], [5.308, 2.733, 9.758], [3.861, 0.274, 7.628], [8.438, 6.738, 15.166], [2.281, 0.068, 5.64], [0.577, 9.656, 9.341], [1.963, 8.976, 16.57], [1.842, 6.652, 12.591], [3.851, 2.746, 14.089], [1.519, 6.828, 9.662], [9.053, 1.239, 10.08], [4.208, 3.935, 15.137], [2.492, 9.448, 13.702], [7.872, 6.982, 7.692], [10.147, 10.115, 5.59], [5.003, 0.852, 5.354], [5.532, 7.462, 11.064], [2.26, 2.513, 11.71], [0.218, 3.897, 7.61], [5.892, 1.464, 10.616], [4.095, 9.117, 13.858], [9.927, 5.966, 6.174], [1.153, 6.205, 8.173], [7.922, 7.365, 12.336], [7.592, 0.254, 5.364], [1.74, 8.298, 12.846], [3.555, 4.084, 8.118], [7.538, 1.421, 10.519], [1.232, 6.119, 11.151], [8.663, 2.504, 14.875], [1.265, 1.677, 10.754], [6.264, 4.364, 6.359], [4.228, 6.574, 10.825], [9.598, 10.255, 9.665], [0.65, 8.163, 9.892], [4.898, 4.13, 9.031], [10.178, 1.692, 11.211], [6.743, 2.852, 5.91], [3.355, 4.049, 6.492], [1.394, 2.663, 9.49], [0.94, 9.397, 7.742], [4.732, 4.597, 5.804], [8.635, 9.6, 5.891], [7.609, 8.355, 9.793], [4.551, 9.417, 21.83], [5.563, 7.652, 16.261], [3.149, 5.848, 18.036], [5.564, 9.553, 17.983], [7.073, 2.344, 16.03], [7.32, 0.671, 23.59], [2.022, 9.416, 21.624], [0.78, 2.418, 23.212], [7.319, 7.674, 23.602], [8.298, 6.194, 17.997], [7.319, 4.166, 23.596], [4.876, 4.172, 23.639], [4.374, 0.722, 18.438], [4.876, 7.666, 23.641], [4.555, 2.42, 21.825], [8.453, 7.812, 20.013], [5.872, 0.752, 19.82], [10.1, 2.522, 18.511], [3.08, 4.254, 20.022], [2.422, 0.392, 13.031], [6.025, 2.418, 23.219], [9.798, 9.417, 21.833], [4.203, 4.013, 18.357], [0.581, 4.418, 19.632], [7.111, 2.337, 19.405], [4.878, 0.67, 23.641], [7.271, 5.926, 21.641], [6.023, 9.417, 23.222], [0.212, 4.048, 16.282], [3.212, 7.747, 19.809], [9.661, 4.44, 18.039], [0.774, 5.918, 23.215], [1.354, 2.497, 19.616], [1.83, 9.403, 19.551], [0.603, 7.737, 19.803], [3.437, 7.668, 22.11], [6.019, 5.919, 23.222], [8.374, 4.184, 19.874], [7.096, 8.849, 14.391], [8.684, 7.67, 22.123], [0.684, 0.526, 19.529], [7.269, 9.419, 21.637], [6.946, 5.732, 19.54], [4.554, 5.92, 21.822], [10.132, 4.172, 23.643], [7.771, 1.345, 17.639], [2.073, 7.671, 23.588], [2.982, 9.686, 17.686], [9.8, 5.922, 21.829], [1.794, 6.021, 19.521], [7.059, 9.467, 19.547], [3.281, 0.333, 20.044], [3.44, 4.169, 22.107], [4.703, 5.147, 10.263], [8.317, 9.216, 17.8], [2.026, 2.42, 21.624], [5.946, 7.576, 19.522], [2.073, 4.165, 23.581], [4.556, 7.455, 18.046], [3.442, 0.668, 22.107], [8.688, 4.17, 22.122], [10.133, 0.67, 23.642], [9.802, 2.422, 21.829], [0.778, 9.416, 23.214], [0.438, 6.155, 17.744], [8.69, 0.669, 22.119], [2.073, 0.666, 23.578], [5.835, 4.009, 19.726], [9.648, 7.695, 18.361], [2.023, 5.924, 21.628], [10.131, 7.666, 23.646], [7.275, 2.424, 21.635], [10.332, 2.506, 15.429], [5.811, 3.896, 15.421], [4.568, 7.195, 14.467], [9.67, 0.611, 18.042], [0.613, 9.02, 17.527], [2.918, 2.264, 18.417], [5.778, 10.428, 13.376], [2.408, 2.1, 13.372], [2.658, 7.546, 16.238], [6.185, 0.615, 15.359], [3.284, 3.808, 16.457], [10.496, 1.036, 16.313], [5.622, 5.647, 17.846], [7.0, 5.662, 16.147], [7.858, 3.961, 17.092], [1.839, 5.532, 15.863], [8.403, 0.594, 19.976], [5.467, 2.367, 17.804], [6.795, 9.411, 16.28], [1.799, 9.707, 15.162], [6.259, 6.324, 14.076]]}, "structure_after_r2SCAN": {"cell_angstrom": [10.5, 10.5, 29.0], "elements": "O O O O Si O O Si Si Si O O Si O O O O Si Si O O O O O Si Si O Si O O O O O Si Si Si O Si Si Si Si O O O O O O Si O O O O O O O O O O Si Si Si O O Si O O Si O O O Si O O O O O Hf O O Hf O O O O Hf O O O O O O O Hf O Hf O Hf O O Hf O O Hf Hf Hf Hf O Hf Hf O O Hf O O Hf O O O O O O Hf Hf O Hf O O O O O Hf Hf Hf O O Hf O Hf O O Hf O O O Ge O Sc Sc O O Sc Ge O O O O O Sc O Sc O O Sc O O", "tags": "101101000001100010010001011001010111111110001101100101011110111010010001211112222122122111112211122211121112211212122121211121121212222212211222111111111111111111111", "positions_angstrom": [[3.396, 6.28, 12.257], [8.428, 9.501, 7.501], [0.828, 2.253, 14.049], [1.189, 5.41, 13.708], [6.46, 1.243, 6.024], [6.934, 9.542, 12.007], [7.334, 5.438, 5.741], [0.918, 10.482, 6.538], [5.293, 10.36, 8.269], [8.407, 6.592, 6.2], [3.147, 2.494, 6.107], [3.639, 4.956, 14.554], [6.975, 8.13, 11.296], [2.041, 4.934, 6.077], [6.105, 4.55, 7.991], [6.341, 0.931, 7.617], [5.309, 0.1, 9.847], [0.314, 2.493, 8.351], [7.405, 8.448, 8.196], [1.543, 0.128, 10.099], [0.814, 1.424, 7.261], [8.409, 8.034, 5.369], [5.873, 8.886, 7.808], [3.075, 7.196, 9.792], [0.693, 5.272, 6.945], [7.316, 6.885, 13.815], [5.399, 1.248, 12.162], [3.574, 0.929, 6.152], [9.287, 2.164, 8.744], [5.264, 2.748, 9.828], [3.861, 0.274, 7.628], [8.059, 6.845, 15.284], [2.281, 0.068, 5.64], [0.514, 9.618, 9.322], [1.694, 8.409, 16.448], [1.703, 6.297, 12.488], [3.702, 2.132, 14.152], [1.474, 6.813, 9.639], [9.02, 1.228, 10.069], [4.043, 3.466, 15.022], [2.281, 9.043, 13.666], [7.872, 6.982, 7.692], [10.147, 10.115, 5.59], [5.003, 0.852, 5.354], [5.418, 7.529, 11.242], [2.287, 2.258, 11.736], [0.218, 3.897, 7.61], [5.866, 1.442, 10.64], [3.861, 8.702, 13.785], [9.927, 5.966, 6.174], [1.153, 6.205, 8.173], [7.844, 7.101, 12.288], [7.592, 0.254, 5.364], [1.476, 7.882, 12.883], [3.555, 4.084, 8.118], [7.506, 1.435, 10.517], [1.157, 5.922, 10.994], [8.437, 2.014, 14.679], [1.232, 1.613, 10.712], [6.264, 4.364, 6.359], [4.181, 6.583, 10.812], [9.538, 10.227, 9.658], [0.584, 8.128, 9.901], [4.898, 4.13, 9.031], [10.158, 1.656, 11.192], [6.743, 2.852, 5.91], [3.355, 4.049, 6.492], [1.385, 2.662, 9.506], [0.94, 9.397, 7.742], [4.732, 4.597, 5.804], [8.635, 9.6, 5.891], [7.531, 8.266, 9.8], [4.318, 8.817, 21.692], [5.247, 7.009, 16.133], [2.955, 5.335, 17.958], [5.404, 8.971, 17.788], [6.897, 1.802, 15.889], [7.087, 0.071, 23.452], [1.789, 8.815, 21.486], [0.547, 1.818, 23.075], [7.087, 7.073, 23.464], [8.057, 5.643, 17.876], [7.087, 3.566, 23.458], [4.644, 3.571, 23.501], [4.179, 0.116, 18.28], [4.643, 7.065, 23.503], [4.322, 1.82, 21.687], [8.238, 7.232, 19.875], [5.642, 0.143, 19.67], [9.996, 1.968, 18.32], [2.846, 3.623, 19.864], [2.171, -0.045, 12.918], [5.792, 1.818, 23.081], [9.565, 8.817, 21.695], [3.986, 3.442, 18.207], [0.365, 3.842, 19.528], [6.867, 1.75, 19.296], [4.645, 0.07, 23.503], [7.038, 5.326, 21.503], [5.79, 8.817, 23.084], [-0.036, 3.539, 16.112], [2.991, 7.17, 19.743], [9.466, 3.866, 17.89], [0.542, 5.318, 23.077], [1.188, 1.93, 19.454], [1.601, 8.828, 19.431], [0.378, 7.175, 19.663], [3.204, 7.068, 21.972], [5.786, 5.319, 23.084], [8.143, 3.569, 19.714], [6.255, 8.132, 14.059], [8.451, 7.069, 21.986], [0.483, -0.037, 19.397], [7.037, 8.819, 21.499], [6.73, 5.142, 19.405], [4.321, 5.32, 21.684], [9.899, 3.572, 23.506], [7.633, 0.939, 17.552], [1.84, 7.071, 23.45], [2.813, 8.931, 17.59], [9.567, 5.321, 21.691], [1.545, 5.454, 19.387], [6.858, 8.891, 19.39], [3.069, -0.241, 19.887], [3.207, 3.569, 21.969], [4.763, 5.234, 10.196], [8.088, 8.68, 17.67], [1.794, 1.82, 21.486], [5.732, 7.004, 19.404], [1.84, 3.565, 23.443], [4.326, 6.909, 17.972], [3.209, 0.068, 21.97], [8.455, 3.57, 21.984], [9.9, 0.069, 23.504], [9.57, 1.822, 21.692], [0.545, 8.815, 23.076], [0.187, 5.587, 17.657], [8.457, 0.069, 21.981], [1.84, 0.066, 23.44], [5.598, 3.428, 19.6], [9.413, 7.14, 18.213], [1.791, 5.324, 21.49], [9.898, 7.066, 23.508], [7.042, 1.824, 21.497], [10.094, 1.997, 15.251], [5.616, 3.374, 15.383], [4.558, 6.743, 14.156], [9.483, 0.07, 17.881], [0.358, 8.523, 17.411], [2.727, 1.666, 18.208], [5.572, 10.079, 13.248], [2.255, 1.636, 13.334], [2.16, 6.944, 16.017], [6.172, -0.018, 15.235], [3.062, 3.405, 16.316], [10.204, 0.508, 16.113], [5.419, 5.07, 17.738], [6.751, 5.154, 16.074], [7.693, 3.476, 16.867], [1.639, 4.999, 15.601], [8.181, 0.01, 19.843], [5.253, 1.779, 17.663], [6.6, 8.633, 16.061], [1.673, 9.345, 15.154], [6.293, 5.612, 13.969]]}, "run_times": ["melt and quench of 2 cells with the learned potential PET-MAD, 64 runs (165 atoms): 1,991 to 5,880 s each on 4 vCPUs (AMD EPYC, Intel Xeon).", "r²SCAN relaxation, 128 runs (165 atoms): 129 to 1,307 s each on 16 vCPUs (AMD EPYC, Intel Xeon).", "HSE06 single point, 4 runs (165 atoms): 437 to 1,139 s each on 16 vCPUs (AMD EPYC, Intel Xeon)."]}